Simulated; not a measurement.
{"material": "amorphous Si₆₆Ca₂₁Y₁₃ oxynitride with 29% N", "nominal_atomic_percent": {"Ca": 8.38, "N": 17.43, "O": 42.67, "Si": 26.33, "Y": 5.19}, "how_its_cells_were_made": "The learned potential PET-MAD-S 1.6 cooled 6 melts of about 98 atoms (starting temperature 3600 to 4400 K) at 79 to 96 K/ps, with its pressure corrected to DFT's, to 45% of their starting temperature, and then to 300 K in a few ps. VASP, in r²SCAN+rVV10 without spin, then relaxed each glass's atoms and volume at 0 K. Springs kept the hot anions from pairing. So fast a quench leaves more disorder than a real glass has, and the composition may really crystallise or unmix.", "cells": 6, "density": {"method": "The volume that VASP's r²SCAN+rVV10 gave after the learned potential's quench.", "known_error": "It was 4% from the measured density (root mean square) in 45 oxide glasses and dense films.", "g_per_cm3": 3.13}, "thermal_conductivity": {"method": "Calculated by the harmonic theory of Allen and Feldman, in r²SCAN+rVV10 without spin, by our plane-wave PAW DFT code. That relaxed each cell's atoms again at its volume, to 0.003 eV/Å, and found its force constants by perturbation theory, at 500 eV and Γ. They were interpolated to 4×4×4 wavevectors, with the long-ranged forces of the Born charges. A mode's diffusivity sums its couplings to the others by the heat flux, and we gave that sum's delta function a Gaussian's standard deviation of 1.4 meV, which is four spacings of the lower half of the modes. The modes have Bose–Einstein statistics, and the structure is frozen at every temperature. Anharmonicity, the long free paths of sound waves, any electrons' heat and a film's interfaces are left out.", "known_error": "It usually reads low, and it failed its check on films. For about 55 bulk oxide glasses at room temperature, it gave a median 0.8 of the measured value, and 0.65 to 1.1 for eight in ten. About a quarter of those were measured as diffusivities, which we multiplied by our own heat capacities. For 19 oxide and nitride films the median was 0.8 too, but that range was 0.5 to 1.6, and it predicted the changes between one laboratory's films no better than assuming none. In–Zn and In–Ga–Zn oxides read 0.45 to 0.75, and no oxide of Hf or Zr could be checked. Other temperatures are nearly unchecked, and the cold values can be much lower still, as Si₃N₄'s was at 100 K.", "numerical_tests": "In tests on three to fourteen oxide cells each, other k-points, a higher cutoff or HSE06 moved the value at 300 K by under 2%. Twice the atoms moved Al₂O₃'s by 2%, and SiO₂'s by −1 ± 8%. VASP's force constants, with our own sum, agreed within 3% in two cells.", "at_300_k_w_per_m_k": 0.877, "its_standard_error_over_the_cells": 0.03, "by_cell_at_300_k_w_per_m_k": {"1": 0.766, "2": 0.935, "3": 0.892, "4": 0.864, "5": 0.93, "6": 0.874}, "thermal_diffusivity_at_300_k_mm2_per_s": 0.43, "by_temperature_w_per_m_k": {"100 K": 0.435, "150 K": 0.608, "200 K": 0.728, "250 K": 0.814, "300 K": 0.877, "400 K": 0.962, "500 K": 1.01, "600 K": 1.05}}, "minimum_thermal_conductivity": {"method": "Cahill and Pohl's formula, for comparison, with the speeds of sound from Voigt's averages of VASP's r²SCAN+rVV10 elastic constants. For those a learned potential proposed how the ions follow a strain.", "known_error": "For about 75 oxides and nitrides, the value at 300 K was a median 1.0 times the measured one, and 0.7 to 1.6 for eight in ten. Such cells' Young's moduli average about a fifth under the measured ones, so the speeds are probably a tenth low.", "longitudinal_and_transverse_speeds_km_per_s": [6.51, 3.6], "at_300_k_w_per_m_k": 1.2, "at_high_temperature_w_per_m_k": 1.4}, "thermodynamics": {"method": "Our harmonic sums over the same r²SCAN+rVV10 modes of our DFT code, at constant volume.", "known_error": "They weren't checked against measurements. They leave out anharmonicity, expansion, the glass transition and the configurational entropy.", "heat_capacity_j_per_g_k": {"100 K": 0.237, "150 K": 0.373, "200 K": 0.485, "250 K": 0.576, "300 K": 0.65, "400 K": 0.758, "500 K": 0.829, "600 K": 0.875}, "vibrational_entropy_at_300_k_j_per_k_and_mole_of_atoms": 15.3, "zero_point_energy_mev_per_atom": 92.9}, "vibrations": {"method": "Our sums over the same harmonic r²SCAN+rVV10 modes and Allen–Feldman diffusivities of our DFT code, with the cells pooled. A participation ratio is 1 where all atoms share a mode's energy equally.", "known_error": "They weren't checked against measurements. In four cells of various glasses, VASP's wavenumbers agreed within about 5 cm⁻¹ (root mean square). So small a cell describes the lowest band poorly, and overstates a localised mode's participation ratio.", "columns": ["per cent of the modes", "their mean diffusivity in mm²/s", "per cent of the conductivity at 300 K", "their mean participation ratio at Γ", "per cent of the infrared intensity at Γ, by the Born charges of every cell"], "by_wavenumber_per_cm": {"0 to 100": [5.3, 0.847, 16.2, 0.24, 0.7], "100 to 200": [14.4, 0.59, 29.4, 0.34, 3.1], "200 to 300": [14.4, 0.456, 21.2, 0.42, 5.1], "300 to 400": [12.7, 0.368, 13.5, 0.46, 5.9], "400 to 500": [11.7, 0.322, 9.4, 0.41, 9.2], "500 to 600": [7.9, 0.242, 4.1, 0.35, 6.4], "600 to 700": [5.3, 0.194, 1.8, 0.28, 4.3], "700 to 800": [6.0, 0.181, 1.5, 0.23, 8.5], "800 to 900": [5.8, 0.123, 0.8, 0.15, 13.8], "900 to 1000": [7.1, 0.176, 1.0, 0.17, 22.2], "1000 to 1100": [6.3, 0.229, 0.9, 0.15, 13.8], "1100 to 1200": [2.4, 0.179, 0.2, 0.06, 5.3], "1200 to 1300": [0.7, 0.077, 0.0, 0.03, 1.6]}}, "dielectric_response": {"method": "Perturbation theory in r²SCAN+rVV10 by our DFT code, on a shifted 2×2×2 mesh, with the ions' part from the harmonic modes at Γ. One soft mode can dominate that part in a cell, so these are medians over every cell.", "known_error": "These weren't themselves checked against measurements. In 356 oxide cells both constants were a median 2% above those of a method in VASP, whose static constant erred by about 25% against measured oxides. That one was 1.6 to 1.8 times too high for five of nine films with much La or Zr, and only 0.4 to 0.6 of the four highest measured constants, those of Nb₂O₅, SrTa₂O₆, LaLuO₃ and a bismuth borate.", "electronic_dielectric_constant": 3.13, "static_dielectric_constant": 9.79, "mean_born_charges_e": {"Ca": 2.42, "N": -2.23, "O": -1.93, "Si": 3.13, "Y": 3.64}}, "run_times": ["r²SCAN+rVV10 relaxation, perturbation theory with a field and Allen–Feldman sums in our DFT code, 6 runs (97 to 98 atoms): 424 to 443 s each on 16 vCPUs (AMD EPYC)."]}